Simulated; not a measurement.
{"formula": "Ca2CdO2Cl2", "space_group": "C2/m", "property": "relaxed structure and formation energy", "method": {"name": "r²SCAN", "program": "dft", "known_error": "On oxides and halides in our tests, it missed measured formation enthalpies by 0.07 eV per atom and volumes by 1% on average. Its competing phases and elements may have used any of our builds. Put on one zero, their energies agreed within 0.13 meV per atom in nine of ten, but about one magnetic run in fifty ended in another state."}, "notes": ["A learned potential took the relaxation's first steps, and DFT finished it. No distortion of lower symmetry was looked for, except any that an order of spins or orbitals brings, so the crystal may be unstable against one.", "The hull is built from a list of measured and predicted phases of these elements, in the same method. Most of those were relaxed by a learned potential and then loosely by DFT, which in a few left the potential's cell as it was.", "The formation energy is relative to fcc Ca, hcp Cd, O₂ molecules and Cl₂ molecules.", "Our list of phases has no other structure of this formula, so none was compared.", "The gap in r²SCAN is typically 20 to 30% too narrow, by our tests."], "values": {"formation_energy_eV_per_atom": -2.448, "energy_above_hull_meV_per_atom": 24, "cohesive_energy_eV_per_atom": 4.38, "band_gap_eV": 3.96, "gap_is_direct": false, "least_direct_gap_eV": 4.12, "density_g_per_cm3": 3.52, "volume_Å3_per_atom": 19.94, "magnetic_order": "none", "dimensions_of_bonding": 3, "is_polar": false, "nearest_neighbours_Å": {"Cd–O": 2.05, "Ca–O": 2.25, "Ca–Cl": 2.9}, "neighbours": {"Ca": "3 O (1 at 2.25 and 2 at 2.28 Å) and 3 Cl (2 at 2.90 and 1 at 2.92 Å)", "Cd": "2 O at 2.05 Å (180° apart) and 4 Cl at 2.97 Å [CdO₂Cl₄ octahedron, uneven bonds, angles 79 to 101°]", "O": "1 Cd at 2.05 Å and 3 Ca (1 at 2.25 and 2 at 2.28 Å)", "Cl": "3 Ca (2 at 2.90 and 1 at 2.92 Å) and 2 Cd at 2.97 Å"}, "shortest_distances_of_other_pairs_Å": {"Ca–Ca": 3.39, "Ca–Cd": 3.56, "Cd–Cd": 3.77}, "lowest_mixture_of_other_formulas": [{"formula": "Ca4OCl6", "space_group": "P6_3mc", "share_of_atoms": 0.524, "formation_energy_eV_per_atom": -2.849, "structure_is_from": "the Materials Project"}, {"formula": "Ca2Cd3O5", "space_group": "C2/m", "share_of_atoms": 0.476, "formation_energy_eV_per_atom": -2.057, "structure_is_from": "OQMD"}], "energy_above_that_mixture_meV_per_atom": 24}, "structure": {"cell": {"a": 12.754, "b": 3.772, "c": 6.72, "beta": 120.3}, "sites": [["Ca", "4i", 0.227, 0, 0.7718], ["Cd", "2a", 0, 0, 0], ["O", "4i", 0.1703, 0, 0.0397], ["Cl", "4i", 0.3983, 0, 0.6042]], "relaxed_in": "r²SCAN", "before_relaxation": {"source": "a calculated one, made by putting other elements into a structure from the Materials Project or the Crystallography Open Database and relaxing it with the learned potential PET-OMat", "space_group": "C2/m", "cell": {"a": 12.88, "b": 3.843, "c": 6.748, "beta": 119.71}, "sites": [["Ca", "4i", 0.2301, 0, 0.7732], ["Cd", "2a", 0, 0, 0], ["O", "4i", 0.17, 0, 0.0385], ["Cl", "4i", 0.396, 0, 0.598]]}}, "notes_on_the_results": {"notes": ["Through its 3 O and 3 Cl, Ca shares edges with 6 Ca and 3 Cd, and corners with 3 Cd. Through its 2 O and 4 Cl, Cd shares edges with 6 Ca and 2 Cd, and corners with 6 Ca.", "The relaxed crystal is itself among the listed phases, one from OQMD.", "No moments survive from a start with parallel spins.", "The band gap is indirect, from the zone-boundary point k = (1, 0, 0) to Γ. The least direct gap lies at Γ. Here k is in the reciprocal axes of the conventional cell."]}, "run_times": {"relaxation_and_ground_state": ["The learned potential PET-MAD, first guess at the structure, which DFT may not use (7 atoms): 13 s on 4 vCPUs (Intel Xeon).", "r²SCAN single point, 2 runs (7 atoms): 7 s (72 k-points, spin-polarised) and 18 s (288 k-points) on 4 vCPUs (Intel Xeon).", "r²SCAN relaxation (7 atoms, 72 k-points, 6 steps): 12 s on 4 vCPUs (Intel Xeon 6975P-C).", "r²SCAN single point with band energies, 2 runs (7 atoms, 72 k-points): 7 s (bands at 10 k-points) and 15 s (bands at 113 k-points) on 4 vCPUs (Intel Xeon).", "Together these used 4.8 vCPU-minutes."]}}